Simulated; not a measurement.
{"property": "XPS core-level shifts at a defect", "host": "rutile SnO₂", "formula": "SnO2", "space_group": "P4_2/mnm", "defect": "Zn on a site of Sn next to an interstitial H", "symbol": "Zn_Sn–H_i(-1)", "charge": -1, "series": ["Core-level shifts of Zn in rutile SnO₂", "Core-level shifts of the host's atoms around a guest on a site of Sn next to an interstitial H in rutile SnO₂"], "method": "Every value is calculated by DFT, and not measured, in the plane-wave PAW program VASP 6.6.1. The cell has 120 sites, on a lattice from r²SCAN in our DFT code, with one mean-value k-point, a cutoff of 410 eV, a finer grid for the density than usual and the PAW files H, O, Sn_d and Zn. The start is the lowest state of this charge in an earlier search of many sites, shapes and spins, in r²SCAN and HSE06. Its relaxation is in the meta-GGA r²SCAN, as a closed shell. That state's bonds, charges and core levels are used to choose at most three atoms, within 5.5 Å of the defect. On that structure, r²SCAN, the screened hybrid HSE06 and the GGA PBEsol give each one's binding energy as the difference of two total energies (ΔSCF), without and with a whole core hole. Its electron leaves the cell, the valence electrons relax, and the atoms and the other core electrons are held. The hole has no spin, and there is no spin–orbit coupling. Such an energy holds a constant of the PAW file, so only its shift is given, from a reference in the same supercell. Our own code aligns each cell with the perfect one by its far atoms' core levels, and takes out the potential of a charged defect's images, as Kumagai and Oba's point charges (Phys. Rev. B 89, 195205) in the crystal's calculated static permittivity. Bader charges are from critic2, with the smooth valence density summed in the whole density's basins, so they can differ from all-electron ones. The warm-ups start from neutral atoms' density, which in a charged cell draws a harmless warning from VASP's mixer (BRMIX).", "definitions": "A positive shift is to a higher binding energy. It's that between two peaks of one sample, with one Fermi level, in the limit of few defects. A defect that moves the Fermi level also moves all the peaks together, which isn't counted. A charged defect's own potential is counted, with no screening by free carriers or by a nearby defect of the other sign. The initial-state part is from the Kohn–Sham core level in the ground state, and the screening part is the rest, which is negative where the electrons screen the hole better than at the reference. The final state is the one that an SCF with a closed shell reached, and there are no satellites, widths or intensities. Few atoms lie beside a dilute defect, so a shift doesn't show that its peak could be seen. A small v is a vacancy.", "lab_check": "This method missed its lab check, whose mark was a mean miss of 25%. On 36 shifts of a host's atom with one or two known bonds changed, r²SCAN's mean miss was 0.63 eV, or 56% of the measured shifts' mean size (59% in HSE06 and 52% in PBEsol). Of the 34 that were measured at 0.3 eV or more, it gave 33 the right sign and 1 almost no shift, but it gave the smaller shift of Si–H in silicon the wrong sign. All are lines of O, C, Si, Ge or As, so no metal's line was checked, and none was measured at a lone defect in a bulk crystal. They are of the same bond at a surface, at an interface or in a film, where its strain, screening and charge differ. Our shift was too large in 13 of the 14 where our defect was charged (mostly O–H), and too small in 15 of the 22 where it was neutral. On 6 shifts between two forms of a guest, mostly in heavily doped or implanted samples, r²SCAN's mean miss was 2.55 eV (89%), with every sign right. Most of that miss is from two shifts in SiO₂ between forms of opposite charge, which it made about 2.5 times too large.", "known_error": "In our tests in r²SCAN, a cell about twice as large moved 35 shifts at 16 charged defects by a mean 0.02 eV (1.5% of their mean size) and at most 0.08, and 12 shifts at 6 neutral ones by a mean 0.04 eV (6%) and at most 0.15, at a deep defect in silicon. A cutoff of 600 eV with harder PAW files for the light elements moved 20 shifts by a mean 0.01 eV (0.7%). Like atoms' core levels in the perfect cells differ by up to 0.04 eV, and mostly by under 0.01, so a shift of under 0.1 eV means little. Searching 61 defects again, with three times the random moves, found a lower state at 7 of their 183 stable charges (4%).", "notes": ["H has no core level."], "lines": [{"line": "Zn 2p", "atom": "Zn1", "which": "the defect's own Zn", "neighbours_in_r²SCAN": "6 O at 1.97 to 2.35 Å", "Bader_charge_in_r²SCAN_e": 1.41, "against": "the line of Zn_Sn(-2) in the same crystal", "shift_eV": {"r²SCAN": 0.72, "HSE06": 0.73, "PBEsol": 0.68}, "agreement_between_methods": "The three methods agree on the sign. They span 0.05 eV, or 7% of their mean size.", "parts_in_r²SCAN_eV": {"initial_state": 0.76, "screening": -0.04}, "alignment_and_images_included_in_r²SCAN_eV": 0.34, "reference_sites_in_r²SCAN": [{"neighbours": "6 O at 2.08 to 2.11 Å", "Bader_charge_e": 1.43}]}, {"line": "O 1s", "atom": "O3", "which": "an O that is bonded to H, and is on or near a site of its own, 1.0 Å from the nearest part of the defect", "neighbours_in_r²SCAN": "1 H at 0.99 Å, 2 Sn at 2.10 to 2.14 Å and 1 Zn at 2.35 Å", "Bader_charge_in_r²SCAN_e": -1.31, "against": "the line of O in the perfect crystal", "shift_eV": {"r²SCAN": 1.19, "HSE06": 1.19, "PBEsol": 1.07}, "agreement_between_methods": "The three methods agree on the sign. They span 0.12 eV, or 10% of their mean size.", "parts_in_r²SCAN_eV": {"initial_state": 0.66, "screening": 0.53}, "alignment_and_images_included_in_r²SCAN_eV": -0.45, "reference_sites_in_r²SCAN": [{"neighbours": "3 Sn at 2.06 to 2.07 Å", "Bader_charge_e": -1.29}]}, {"line": "O 1s", "atom": "O8", "which": "of the O at and around the defect, the one with the largest initial-state shift, which is on or near a site of its own, 2.1 Å from the nearest part of the defect", "neighbours_in_r²SCAN": "2 Sn at 2.00 to 2.01 Å and 1 Zn at 2.14 Å", "Bader_charge_in_r²SCAN_e": -1.28, "against": "the line of O in the perfect crystal", "shift_eV": {"r²SCAN": -1.22, "HSE06": -1.25, "PBEsol": -1.13}, "agreement_between_methods": "The three methods agree on the sign. They span 0.12 eV, or 10% of their mean size.", "parts_in_r²SCAN_eV": {"initial_state": -1.19, "screening": -0.03}, "alignment_and_images_included_in_r²SCAN_eV": -0.44, "reference_sites_in_r²SCAN": [{"neighbours": "3 Sn at 2.06 to 2.07 Å", "Bader_charge_e": -1.29}]}], "structure_in_r²SCAN": {"shape": "One Zn lies on a 6-fold site of Sn, with 6 O at 1.97 to 2.35 Å and 1 H at 2.26 Å. One H lies between the sites, with 1 O at 0.99 Å. Those two atoms are 2.26 Å apart.", "largest_force_eV_per_Å": 0.02, "nearest_and_most_shifted_atoms": {"columns": "atom, x, y and z (Å from the defect's middle), Bader charge (e), and initial-state shift (eV; O 1s, Sn 3d and Zn 2p) from its own site in the perfect crystal, or for one of the defect's own atoms from its reference", "rows": ["Zn1 -0.113 -0.919 -0.649 +1.41 +0.76", "H2 0.113 0.919 0.650 +0.65 –", "O3 0.824 0.379 1.068 -1.31 +0.66", "O4 -1.425 0.781 -0.494 -1.28 -0.84", "O5 -0.994 -1.673 -2.245 -1.29 -1.07", "O6 1.456 -2.176 -0.549 -1.27 -0.95", "O7 -0.948 -1.649 1.065 -1.28 -0.88", "O8 0.897 0.205 -2.167 -1.28 -1.19", "O9 1.446 2.603 -0.534 -1.30 -0.27", "O10 -0.934 3.110 1.059 -1.30 -0.26", "Sn11 2.436 1.719 1.048 +2.58 -0.14", "O12 -1.492 0.748 2.645 -1.30 -0.30", "Sn13 -0.085 -0.757 2.635 +2.58 -0.25", "Sn14 -2.436 1.667 1.034 +2.56 -0.39", "O15 1.472 2.631 2.642 -1.30 -0.25", "Sn16 -0.010 -0.708 -3.717 +2.58 -0.69", "Sn17 -2.401 -3.079 -2.169 +2.58 -0.47"]}, "references": {"Zn_Sn(-2)": "One Zn lies on a 6-fold site of Sn, with 6 O at 2.08 to 2.11 Å."}, "primitive_cell_Å": ["0.0000 0.0000 3.2007", "4.7596 0.0000 0.0000", "0.0000 4.7596 0.0000"], "supercell_matrix": [[-2, 2, -1], [2, -1, -2], [-2, -2, 1]], "nearest_image_Å": 12.4}, "run_times": ["r²SCAN relaxation in VASP, with core levels and a triplet's single point, 2 runs (120 to 121 atoms): 681 to 1,031 s each on 16 vCPUs (AMD EPYC, Intel Xeon).", "r²SCAN relaxation of the perfect cell in VASP, with core levels (120 atoms): 289 s on 16 vCPUs (AMD EPYC).", "r²SCAN single point in VASP, and its Bader charges in critic2, 3 runs (120 to 121 atoms): 296 to 354 s each on 16 vCPUs (Intel Xeon).", "r²SCAN single points without a core hole and with each, in VASP, from a semilocal warm-up, 3 runs (120 to 121 atoms): 353 to 874 s each on 16 vCPUs (AMD EPYC, Intel Xeon).", "HSE06 single point without a core hole, in VASP, from a semilocal warm-up, 3 runs (120 to 121 atoms): 569 to 998 s each on 16 vCPUs (AMD EPYC).", "HSE06 single point with a core hole, in VASP, from a semilocal warm-up, 5 runs (120 to 121 atoms): 551 to 1,125 s each on 16 vCPUs (AMD EPYC, Intel Xeon).", "PBEsol single points without a core hole and with each, in VASP, from a semilocal warm-up, 3 runs (120 to 121 atoms): 227 to 322 s each on 16 vCPUs (AMD EPYC).", "PBEsol single point without a core hole, in VASP, from a semilocal warm-up (120 atoms): 115 s on 16 vCPUs (AMD EPYC)."]}